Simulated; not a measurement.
{"formula": "DyLuCu2O2Se2", "space_group": "P4mm", "property": "band gap", "method": {"name": "HSE06, without phonons or spin–orbit coupling", "program": "our DFT code", "known_error": "In our tests on 80 compounds of Cu or Ag, HSE06 missed the measured gap by 0.35 eV on average, and was usually too narrow."}, "notes": ["Real 4f levels can lie within the gap, and absorb light below it.", "The remaining notes are on the crystal's structure and ground state.", "Dy is calculated as trivalent, with its 4f electrons held in the core, so their moment and levels are left out. Its PAW file is pslibrary's, regenerated with an added f projector that was set by agreement with VASP."], "structure": {"cell": {"a": 3.831, "c": 8.732}, "sites": [["Dy", "1a", 0, 0, 0], ["Lu", "1b", 0.5, 0.5, 0.2531], ["Cu", "2c", 0.5, 0, 0.6273], ["O", "2c", 0.5, 0, 0.131], ["Se", "1a", 0, 0, 0.4437], ["Se", "1b", 0.5, 0.5, 0.8124]], "relaxed_in": "r²SCAN", "starting_structure": "a calculated one from the Open Quantum Materials Database"}, "values": {"band_gap_eV": 2.28, "gap_type": "direct", "valence_top_at": "Γ", "conduction_bottom_at": "Γ", "least_direct_gap_eV": 2.28}, "ground_state": {"method": "r²SCAN", "program": "our DFT code", "energy_above_hull_meV_per_atom": 25, "band_gap_eV": 1.62, "magnetic_order_without_4f_moments": "none"}, "run_times": {"this_property": ["Our DFT code, HSE06 single point with band energies (8 atoms, 72 k-points, bands at 2 k-points): 46 s on 16 vCPUs (Intel Xeon)."]}}